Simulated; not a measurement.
{"defect": "a vacancy of As", "passivant": "Cl", "place": "2.0 Å into the In₀.₅Ga₀.₅As from interface 1, the upper cation-terminated (001) face of In₀.₅Ga₀.₅As under Al₂O₃", "stack": "Al₂O₃ on cation-terminated In₀.₅Ga₀.₅As(001)", "series": ["the passivants of one As vacancy (at As89, a vacancy of As) in a stack of Al₂O₃ on cation-terminated In₀.₅Ga₀.₅As(001), by the passivant"], "model": "The clean cell has 262 atoms and is 11.8 × 11.7 Å in the plane. It repeats 19 Å of In₀.₅Ga₀.₅As and 13 Å of amorphous Al₂O₃, with no vacuum. The cell is a periodic stack of 19 Å of In₀.₅Ga₀.₅As(001), at its own r²SCAN lattice in the plane, and 13 Å of amorphous Al₂O₃, of about 3.2 g/cm³. The alloy is ordered, with In and Ga in alternate planes that are normal to the interface. The channel's two faces have 19 In–O, 14 Ga–O and 2 Ga–H bonds. The film has just enough oxygen to close every shell. The learned potentials NEP89 and PET-MAD melted the film and cooled it over about 140 ps, with restraints that kept the faces' chosen bonds, the layers and a small dipole, and kept it from crystallising. It was chosen from several such quenches for a clean gap and a weak field in the channel, in r²SCAN. r²SCAN made and undid 12 defects in it, to let it settle, and relaxed its atoms and its period. A real interface has many local structures, and this is only one model. The disorder of so small a cell leaves a built-in field of about 0.5 V/nm in the film, in HSE06, which shifts its levels with depth.", "method": "Plane-wave PAW DFT in our DFT code, with waves that fade out about a cutoff of 510 eV and end at 561, the one k-point (¼, ¼, ¼) and 0.01 eV of Gaussian smearing. The meta-GGA r²SCAN and the screened hybrid HSE06 each relaxed all the atoms, at a fixed lattice. The learned potential PET-MAD, which knows no charge, relaxed 76 starts of the bare defect and 46 with the passivant, and proposed their forms. Rough neutral single points, and then the relaxed states' orbitals, suggested which charges could be stable with the Fermi level between about -0.2 and 1.2 eV on HSE06's scale below. No charge past ±4 was tried, nor past ±2 in a cell that differs from the clean one only by an O atom or an added H. r²SCAN relaxed the likeliest forms, and any that were built by rule, with the charge +3, +2, +1, 0, −1, −2, −3 or −4 when bare and +2, +1 or 0 with the passivant. In each charge that the bare defect or the passivated one held, it also relaxed any new form among the lowest two that another learned potential found from those forms and 32 or more distortions. For the bare and the passivated defect that search had two rounds, whose starts and forms are counted together, repeats included. The second had more and other distortions, and handed up to twice as many forms to r²SCAN. Forms in which two of the alloy's own unlike atoms had changed places were dropped, and the lowest were relaxed again with those changed back. HSE06 relaxed the lowest of them, and further starts. Each charge's lowest state was then solved again with a free spin and a search for lower electronic states. A charge counts only if it stays at the defect, and its periodic images are removed by this study's own solution of Komsa and Pasquarello's model for layered dielectrics. The single points are only of the charges that HSE06 holds. So small a cell can't show a shallow level. A layer's band edges are calculated apart, in the same functional on a k-mesh, and lined up by the potential at its inner atoms. They are the bulk material's, and lack a thin layer's confinement, though a monolayer's are those of the lone sheet. A crystal's have r²SCAN's shift from spin–orbit coupling, which nothing else has, and a glass's lie in the tails of its bands. No energy has vibrations or temperature.", "known_errors": "Against 10 measured activation energies of H₂'s reaction with dangling bonds and of the H's loss, with zero-point terms, HSE06 was 0.35 eV off on average (16% of their size). That missed our marks, but beat predicting no change between like cases. The others' mean misses were: HISS 0.36 eV (17%), r²SCAN 0.39 eV (18%). At the Si and Ge of a channel, its barriers counted from H₂ in the gas were on average 0.33 eV too low (21%), and its energies to free an H atom 0.48 eV too high (18%). Some of the measured barriers count from H₂ dissolved in the oxide, which could move that first error by 0.1 eV (6%) either way. Those are all in Si, SiGe, SiC or SiO₂, and no other material's, passivant's or step's energy was checked. r²SCAN's anharmonic X–H stretches were on average 2.6% from 12 measured ones, some of them on free surfaces. That failed our check, as it did no better between like cases than predicting no change. Against 10 measured levels of dangling bonds at Si and SiC under SiO₂, HSE06 was 0.58 eV off on average (28% of the gap). That failed our check, as it did no better between like cases than predicting no change. On Si its +1/0 levels were on average 0.31 eV too low (28%), and its 0/−1 levels 0.13 eV too high (12%). On SiC those of a C adatom over a second-layer C, which may not be the measured centre, were 2.01 eV too high (62%). Against 46 measured levels of main-group defects in bulk crystals, placed in the middle of such stacks' channels, HSE06 gave a value for 43, and was 0.13 eV off on average (7% of the gap). That missed our marks, but beat predicting no change between like cases. Against 24 measured levels of transition metals placed likewise, HSE06 was 0.18 eV off on average (13% of the gap). That passed our check. Against 9 measured levels in insulators, which are less surely assigned, HSE06 gave a value for 7, and was 0.54 eV off on average (8% of the insulator's calculated gap), mostly too low. That missed our marks, but beat predicting no change between like cases. Against 36 measured valence offsets at insulators, HSE06 was 0.73 eV off on average (36% of their size), mostly too low. That missed our marks, but beat predicting no change between like cases. HSE06's isotropic hyperfine couplings were a median of 22% from 9 measured ones. That missed our marks, but beat predicting no change between like cases. This stack's HSE06 barrier for holes from In₀.₅Ga₀.₅As into amorphous Al₂O₃, as a mean over its interfaces, is 0.50 eV (19%) under one laboratory's measurement. This stack's HSE06 barrier for electrons from the valence edge of In₀.₅Ga₀.₅As into amorphous Al₂O₃, as a mean over its interfaces, is 0.08 eV (2%) under the median of 2 laboratories' measurements. A 4×4 k-mesh moved r²SCAN's formation energies of seven defects by up to 0.03 eV (about 1%) in a stack on Si that is 12 Å wide, and a Si vacancy's by 0.18 eV (about 5%) in one of 11 Å. The search for forms had one round unless the method says two, and it can miss a lower one, above all in a glass. After one round, a harder search put some charge over 0.1 eV lower in r²SCAN in 18 of 70 random defects, by 0.55 eV on average (19% of those formation energies) and up to 1.3. After two, a third round did so in 8 of 50 others, by 0.47 eV on average (23% of those formation energies) and up to 1.0. A state with fewer than two unpaired electrons had our DFT code's light search for lower electronic states, and its standard one lowered none of 180 such states. In 139 defects, VASP's r²SCAN levels on the same structures differed by 0.02 eV on average (0.8% of the first layer's HSE06 gap). In 73 cases drawn at random, a wider search from another seed found a passivated form over 0.1 eV lower in r²SCAN for 21, by up to 3.44 eV (74% of its binding energy). In 69 cases, VASP's r²SCAN binding energy on the same structures differed by 0.03 eV on average (0.5%).", "notes": ["At a level outside the gap of In₀.₅Ga₀.₅As, one of the two charges would in time give its carrier to those bands. It stays at the defect here, since this thin cell's gap is wider or its own atoms hold it.", "Bare: In HSE06 these atoms have left their sites in the clean stack, by up to 1.9 Å: in charge +1, 0, −1, −2 and −3, In99. The energies and levels of such a charge include that rearrangement.", "Bare: In a separate study of the same states, a cell of twice the area moved HSE06's level +2/+1 by +0.11 eV (21% of the gap), 0/−1 by +0.12 eV (24% of the gap), −1/−2 by -0.28 eV (53% of the gap) and −2/−3 by +0.15 eV (29% of the gap). So the levels aren't converged to better than that."], "conventions": "Edges, levels and orbitals count from each functional's own valence edge of In₀.₅Ga₀.₅As, where that layer comes nearest to the bare defect. A built-in field makes that edge vary with depth, which moves any energy that changes the charge. A binding energy is what it takes to remove the passivant, and a reaction energy is negative where passivation gives energy off. An energy at an edge or at mid-gap has the Fermi level there in In₀.₅Ga₀.₅As, and each defect in its lowest held charge. Atoms keep their numbers in the clean stack, added ones follow those, and z runs across the layers. Each near atom is at its periodic image nearest the defect, so a bond may cross the cell's edge. An IAO charge is an atom's charge in our DFT code's intrinsic atomic orbitals.", "band_edges_eV": {"HSE06": {"In₀.₅Ga₀.₅As": {"valence": 0.0, "conduction": 0.52}, "amorphous Al₂O₃": {"valence": -2.37, "conduction": 3.06}}, "HISS": {"In₀.₅Ga₀.₅As": {"valence": 0.0, "conduction": 0.84}, "amorphous Al₂O₃": {"valence": -2.88, "conduction": 3.63}}, "TASK": {"In₀.₅Ga₀.₅As": {"valence": 0.0, "conduction": 0.83}, "amorphous Al₂O₃": {"valence": -1.91, "conduction": 4.21}}, "r²SCAN": {"In₀.₅Ga₀.₅As": {"valence": 0.0, "conduction": 0.19}, "amorphous Al₂O₃": {"valence": -1.75, "conduction": 2.62}}, "G₀W₀ from HSE06, in the bulk crystal, on HSE06's scale, with no like correction to the defect's levels": {"known_error": "G₀W₀'s edges aren't shown to be better than the hybrids'. It has no vertex terms or vibrations, its gap of Si is 1.41 eV, or 26% over the 1.12 measured at room temperature, and a start from r²SCAN made seven crystals' gaps 6 to 15% narrower.", "In₀.₅Ga₀.₅As": {"valence": -0.53, "conduction": 0.14}}}, "binding_energy_eV": {"against a free Cl atom": {"with both in charge +2": {"HSE06": 4.65, "HISS": 4.76, "r²SCAN": 4.82}, "with both in charge +1": {"HSE06": 2.75, "HISS": 2.82, "r²SCAN": 2.96}, "with both in charge 0": {"HSE06": 3.14, "HISS": 3.18, "r²SCAN": 3.3}, "at the valence edge": {"HSE06": 3.64, "HISS": 3.87, "r²SCAN": 3.63}, "at mid-gap": {"HSE06": 3.38, "HISS": 3.45, "r²SCAN": 3.53}, "at the conduction edge": {"HSE06": 3.12, "HISS": 3.08, "r²SCAN": 3.44}}}, "reaction_energy_at_mid-gap_eV": {"exchanging atoms with Cl₂ molecules": {"HSE06": -2.07, "HISS": -2.24, "r²SCAN": -2.24}, "from HCl, giving off 1/2 H₂": {"HISS": -1.22, "r²SCAN": -1.27}}, "effect on the gap of In₀.₅Ga₀.₅As": {"bare, it has the charge +1 across the gap, as a fixed charge or an ionised donor; with the passivant, it has the charge +2 across the gap, as a fixed charge or an ionised donor": ["HSE06", "r²SCAN"], "bare, it has the charge +1 across the gap, as a fixed charge or an ionised donor; with the passivant, it has a deep level in the gap": ["HISS"], "bare, it has a deep level in the gap; with the passivant, it has a deep level in the gap": ["TASK"]}, "lowest_held_charges_as_the_Fermi_level_rises_through_that_gap": {"bare": {"HSE06": ["+1"], "HISS": ["+1"], "TASK": ["+1", "0", "−1"], "r²SCAN": ["+1"]}, "passivated": {"HSE06": ["+2"], "HISS": ["+2", "0"], "TASK": ["+2", "0"], "r²SCAN": ["+2"]}}, "charge_transition_levels_eV": {"bare": {"+3/+2, which are never the lowest together in HSE06": {"HSE06": 0.21, "HISS": 0.36, "TASK": -0.17, "r²SCAN": -0.05}, "+3/+1": {"HSE06": -0.4, "HISS": -0.27, "TASK": -0.74, "r²SCAN": -0.62}, "+1/0": {"HISS": 0.94, "TASK": 0.5, "r²SCAN": 0.44}, "−1/−3": {"HSE06": 1.46, "HISS": 1.72, "TASK": 1.57, "r²SCAN": 1.17}}, "passivated": {"+2/+1, which are never the lowest together in HSE06": {"HSE06": 0.88, "HISS": 1.05, "TASK": 0.87, "r²SCAN": 0.67}, "+2/0": {"HSE06": 0.61, "HISS": 0.81, "TASK": 0.47, "r²SCAN": 0.38}, "+1/0, which are never the lowest together in HSE06": {"HSE06": 0.34, "HISS": 0.57, "TASK": 0.07, "r²SCAN": 0.09}}}, "agreement_of_the_functionals": {"spread_of_the_binding_energy_at_mid-gap": "0.15 eV, or 4% of HSE06's binding energy", "all_give_the_reaction_with_the_elements_one_sign": true}, "bare_at_mid-gap_in_HSE06": [{"charge": "+1", "net_spin_moment_mu_B": 0, "atoms": [{"atom": "Ga84", "bonds_angstrom": {"As92": 2.464, "As74": 2.495, "As75": 2.507, "In99": 2.944}, "bond_angles_degrees": [81.7, 106.8, 107.2, 110.1, 115.7, 130.1], "iao_charge": 0.06, "iao_charge_in_the_clean_stack": 0.11}, {"atom": "Ga98", "bonds_angstrom": {"O110": 1.849, "O107": 1.861, "O113": 1.9, "As90": 2.331}, "bond_angles_degrees": [85.5, 101.9, 106.5, 107.9, 110.7, 133.2], "iao_charge": 0.85, "iao_charge_in_the_clean_stack": 0.67}, {"atom": "In81", "bonds_angstrom": {"As94": 2.577, "As78": 2.579, "As73": 2.59}, "bond_angles_degrees": [116.0, 117.4, 118.0], "iao_charge": 0.4, "iao_charge_in_the_clean_stack": 0.25}, {"atom": "In99", "bonds_angstrom": {"O105": 2.165, "O111": 2.237, "O137": 2.245, "Ga84": 2.944}, "bond_angles_degrees": [79.0, 82.0, 91.6, 104.1, 112.0, 162.1], "iao_charge": 0.78, "iao_charge_in_the_clean_stack": 0.95}, {"atom": "As96", "bonds_angstrom": {"Ga104": 2.439, "Ga88": 2.472, "In83": 2.617}, "bond_angles_degrees": [94.6, 98.1, 99.5], "iao_charge": -0.2, "iao_charge_in_the_clean_stack": -0.18}, {"atom": "O184", "bonds_angstrom": {"Al202": 1.709, "Al143": 1.786, "Al207": 1.833}, "bond_angles_degrees": [89.6, 127.3, 135.0], "iao_charge": -0.92, "iao_charge_in_the_clean_stack": -0.9}, {"atom": "In101", "bonds_angstrom": {"O108": 2.123, "O235": 2.199, "As95": 2.602, "As90": 2.748}, "bond_angles_degrees": [90.1, 106.1, 108.6, 109.5, 117.2, 123.4], "iao_charge": 0.89, "iao_charge_in_the_clean_stack": 0.93}, {"atom": "O113", "bonds_angstrom": {"Al180": 1.787, "Al210": 1.84, "Ga98": 1.9}, "bond_angles_degrees": [94.2, 126.4, 138.4], "iao_charge": -0.87, "iao_charge_in_the_clean_stack": -0.89}], "distances_across_the_defect_angstrom": {"Ga84–In99": 2.94, "Ga98–In99": 4.06, "Ga84–In81": 4.58, "In81–In99": 4.59, "Ga98–In81": 5.11, "Ga84–Ga98": 5.23}, "new_bonds_angstrom": {"Ga84–In99": 2.94, "Ga98–O113": 1.9, "In99–O137": 2.24, "Al143–O184": 1.79}, "broken_bonds_angstrom": {"As96–In99": 3.88, "In99–O184": 3.67, "In101–O113": 2.91, "O112–Al143": 3.05}, "largest_move_of_a_host_atom_angstrom": {"within 5 Å": 1.59, "beyond": 0.49}, "localised_orbitals": [{"eV": 1.21, "spin": "both", "filling": 0.0, "share_on_the_near_atoms": 0.51, "largest_shares": {"Ga84": 0.12, "In81": 0.12, "In99": 0.09, "As92": 0.03}}, {"eV": 1.44, "spin": "both", "filling": 0.0, "share_on_the_near_atoms": 0.46, "largest_shares": {"In81": 0.17, "Ga84": 0.07, "In99": 0.06, "As73": 0.04}}], "included_correction_for_periodic_images_eV": 0.04}], "passivated_in_HSE06": [{"charge": "+2", "net_spin_moment_mu_B": 0, "atoms": [{"atom": "Cl263", "bonds_angstrom": {"Ga84": 2.475, "In81": 2.746}, "bond_angles_degrees": [116.9], "iao_charge": -0.22}, {"atom": "In101", "bonds_angstrom": {"O108": 2.127, "O235": 2.256, "As95": 2.626, "As90": 2.732}, "bond_angles_degrees": [91.1, 106.7, 107.2, 110.0, 117.9, 120.6], "iao_charge": 0.88, "iao_charge_in_the_clean_stack": 0.93}, {"atom": "O113", "bonds_angstrom": {"Al180": 1.777, "Al210": 1.879, "Ga98": 1.925}, "bond_angles_degrees": [91.8, 124.8, 142.4], "iao_charge": -0.87, "iao_charge_in_the_clean_stack": -0.89}], "new_bonds_angstrom": {"In81–Cl263": 2.75, "Ga84–Cl263": 2.48, "Ga98–O113": 1.93}, "broken_bonds_angstrom": {"In101–O113": 2.92}, "largest_move_of_a_host_atom_angstrom": {"within 5 Å": 1.14, "beyond": 0.42}, "included_correction_for_periodic_images_eV": 0.19, "near_atoms_angstrom": {"Cl263": [-1.37, 0.27, -0.24], "Ga84": [0.19, 1.58, -1.65], "Ga98": [0.5, -2.66, 1.75], "As92": [1.55, 2.87, -0.04], "As74": [1.48, -0.04, -2.93], "O110": [1.53, -1.39, 2.59], "O137": [0.51, 1.34, 3.07], "O107": [-1.31, -2.52, 2.12], "In85": [3.05, -1.45, -1.38], "In81": [-2.95, -1.57, -1.52], "Al248": [1.69, 0.14, 3.38], "As90": [1.73, -3.36, -0.12], "In99": [-2.73, 1.7, 2.0], "O111": [-2.22, 0.05, 3.23], "O105": [-1.43, 3.31, 1.75], "In103": [3.47, 1.8, 1.42], "As73": [-1.19, -2.87, -2.94], "O113": [-3.83, 3.16], "Al210": [1.5, -2.38, 4.28], "In101": [3.51, -4.44, 1.65], "O108": [4.98, -3.15, 2.49], "Al180": [1.08, -5.53, 3.68], "O235": [2.84, 5.8, 3.19], "As95": [4.68, -5.79, -0.28]}}, {"charge": "+1", "net_spin_moment_mu_B": 1, "atoms": [{"atom": "Cl263", "bonds_angstrom": {"Ga84": 2.433, "In81": 2.776, "In99": 2.794}, "bond_angles_degrees": [97.6, 114.7, 123.0], "iao_charge": -0.19}, {"atom": "In99", "bonds_angstrom": {"O111": 2.178, "O105": 2.222, "Cl263": 2.794, "As96": 2.842}, "bond_angles_degrees": [82.0, 98.2, 103.6, 104.9, 106.1, 148.9], "iao_charge": 0.73, "iao_charge_in_the_clean_stack": 0.95}, {"atom": "O184", "bonds_angstrom": {"Al202": 1.726, "Al143": 1.81, "Al207": 1.848}, "bond_angles_degrees": [88.4, 129.0, 130.7], "iao_charge": -0.91, "iao_charge_in_the_clean_stack": -0.9}, {"atom": "In101", "bonds_angstrom": {"O108": 2.13, "O235": 2.201, "As95": 2.626, "As90": 2.747}, "bond_angles_degrees": [89.1, 106.8, 107.1, 108.0, 118.0, 124.5], "iao_charge": 0.9, "iao_charge_in_the_clean_stack": 0.93}, {"atom": "O113", "bonds_angstrom": {"Al180": 1.794, "Al210": 1.867, "Ga98": 1.92}, "bond_angles_degrees": [92.2, 126.1, 140.7], "iao_charge": -0.87, "iao_charge_in_the_clean_stack": -0.89}, {"atom": "O112", "bonds_angstrom": {"Al180": 1.703, "Ga100": 1.782}, "bond_angles_degrees": [164.0], "iao_charge": -0.89, "iao_charge_in_the_clean_stack": -0.86}, {"atom": "Al143", "bonds_angstrom": {"O105": 1.727, "O162": 1.738, "O238": 1.773, "O184": 1.81}, "bond_angles_degrees": [85.0, 93.6, 110.2, 112.1, 119.3, 126.9], "iao_charge": 1.33, "iao_charge_in_the_clean_stack": 1.33}], "new_bonds_angstrom": {"In81–Cl263": 2.78, "Ga84–Cl263": 2.43, "Ga98–O113": 1.92, "In99–Cl263": 2.79, "Al143–O184": 1.81}, "broken_bonds_angstrom": {"In99–O184": 2.95, "In101–O113": 2.86, "O112–Al143": 2.93}, "largest_move_of_a_host_atom_angstrom": {"within 5 Å": 1.18, "beyond": 0.85}, "hirshfeld_spins": {"In99": 0.37, "As96": 0.17, "O111": 0.07, "Cl263": 0.07}, "hyperfine_couplings_MHz": [{"atom": "In99", "isotope": "In-115", "isotropic": 8023.9, "principal_values": [7977.6, 7998.6, 8095.6]}, {"atom": "As96", "isotope": "As-75", "isotropic": 818.3, "principal_values": [762.7, 771.0, 921.2]}, {"atom": "Ga104", "isotope": "Ga-69", "isotropic": 166.8, "principal_values": [155.6, 158.3, 186.3]}, {"atom": "O111", "isotope": "O-17", "isotropic": -100.7, "principal_values": [-123.0, -89.7, -89.5]}], "localised_orbitals": [{"eV": 0.11, "spin": "up", "filling": 1.0, "share_on_the_near_atoms": 0.51, "largest_shares": {"In99": 0.3, "As96": 0.18, "O111": 0.07, "Cl263": 0.06}}, {"eV": 1.07, "spin": "down", "filling": 0.0, "share_on_the_near_atoms": 0.48, "largest_shares": {"In99": 0.27, "As96": 0.12, "O111": 0.06, "Cl263": 0.05}}], "included_correction_for_periodic_images_eV": 0.05}, {"charge": "0", "net_spin_moment_mu_B": 0, "atoms": [{"atom": "Cl263", "bonds_angstrom": {"Ga84": 2.35, "In99": 2.765}, "bond_angles_degrees": [105.2], "iao_charge": -0.25}, {"atom": "In99", "bonds_angstrom": {"O111": 2.201, "O105": 2.278, "Cl263": 2.765, "As96": 2.939, "In81": 3.013}, "iao_charge": 0.71, "iao_charge_in_the_clean_stack": 0.95}, {"atom": "O184", "bonds_angstrom": {"Al202": 1.712, "Al143": 1.791, "Al207": 1.827}, "bond_angles_degrees": [90.2, 125.2, 134.1], "iao_charge": -0.92, "iao_charge_in_the_clean_stack": -0.9}, {"atom": "In101", "bonds_angstrom": {"O108": 2.122, "O235": 2.204, "As95": 2.606, "As90": 2.727}, "bond_angles_degrees": [90.4, 105.8, 107.6, 109.7, 117.3, 123.8], "iao_charge": 0.88, "iao_charge_in_the_clean_stack": 0.93}, {"atom": "O113", "bonds_angstrom": {"Al180": 1.786, "Al210": 1.863, "Ga98": 1.92}, "bond_angles_degrees": [92.2, 127.0, 140.6], "iao_charge": -0.87, "iao_charge_in_the_clean_stack": -0.89}, {"atom": "O112", "bonds_angstrom": {"Al180": 1.698, "Ga100": 1.781}, "bond_angles_degrees": [165.8], "iao_charge": -0.89, "iao_charge_in_the_clean_stack": -0.86}, {"atom": "Al143", "bonds_angstrom": {"O105": 1.738, "O162": 1.743, "O184": 1.791, "O238": 1.795}, "bond_angles_degrees": [85.4, 92.8, 109.2, 116.2, 121.1, 124.1], "iao_charge": 1.33, "iao_charge_in_the_clean_stack": 1.33}], "new_bonds_angstrom": {"In81–In99": 3.01, "Ga84–Cl263": 2.35, "Ga98–O113": 1.92, "In99–Cl263": 2.77, "Al143–O184": 1.79}, "broken_bonds_angstrom": {"In99–O184": 3.41, "In101–O113": 2.94, "O112–Al143": 3.01}, "largest_move_of_a_host_atom_angstrom": {"within 5 Å": 1.23, "beyond": 0.99}, "included_correction_for_periodic_images_eV": 0.0}], "higher_forms_with_the_passivant": {"charge +1": {"HSE06": [{"eV_higher": 0.06, "net_spin_moment_mu_B": 1, "new_bonds_angstrom": {"In81–Cl263": 2.69, "Ga84–Cl263": 2.4, "Ga98–O113": 1.94}, "broken_bonds_angstrom": {"In101–O113": 2.79}}], "r²SCAN": [{"eV_higher": 0.03, "net_spin_moment_mu_B": 1, "new_bonds_angstrom": {"In81–Cl263": 2.7, "Ga84–Cl263": 2.41, "Ga98–O113": 1.96}, "broken_bonds_angstrom": {"In101–O113": 2.73}}, {"eV_higher": 0.07, "net_spin_moment_mu_B": 1, "new_bonds_angstrom": {"In81–Cl263": 2.65, "Ga84–Cl263": 2.47, "Ga98–O113": 1.92, "In99–O137": 2.15, "In99–Cl263": 2.75, "Al143–O184": 1.79}, "broken_bonds_angstrom": {"As96–In99": 4.1, "In99–O184": 3.52, "In101–O113": 2.85, "O112–Al143": 3.05}}]}, "charge 0": {"r²SCAN": [{"eV_higher": 0.74, "net_spin_moment_mu_B": 0, "new_bonds_angstrom": {"In81–Cl263": 2.73, "Ga84–Cl263": 2.49, "Ga98–O113": 1.93}, "broken_bonds_angstrom": {"In101–O113": 3.0, "In101–O235": 2.87}}]}}, "run_times": ["r²SCAN relaxation in our DFT code, 76 runs (261 to 262 atoms): 176 to 4,841 s each on 16 vCPUs (AMD EPYC, AMD EPYC 9755, AMD EPYC 9R45, Intel Xeon, Intel Xeon 6975P-C).", "search of the defect's forms with the learned potential PET-MAD, 4 runs (261 to 262 atoms): 182 to 461 s each on 16 vCPUs (AMD EPYC, Intel Xeon).", "r²SCAN single point with a search for lower states in our DFT code (262 atoms): 114 s on 32 vCPUs (AMD EPYC).", "r²SCAN rough single points on the proposed forms in our DFT code, 6 runs (261 to 262 atoms): 123 to 222 s each on 16 vCPUs (AMD EPYC, Intel Xeon, Intel Xeon 6975P-C).", "relaxations with a learned potential, and not DFT, 20 runs (261 to 262 atoms): 3 to 20 s each on one shared H100.", "r²SCAN single point with a search for lower states in our DFT code, 13 runs (261 to 262 atoms): 15 to 20 s each on one H100.", "HSE06 relaxation in our DFT code, 12 runs (261 to 262 atoms): 275 to 1,365 s each on 32 vCPUs (AMD EPYC, Intel Xeon).", "HSE06 single point with a search for lower states in our DFT code (262 atoms): 55 s on one H200.", "HSE06 single point with a search for lower states in our DFT code, 13 runs (261 to 262 atoms): 55 to 77 s each on one H100.", "r²SCAN relaxation in our DFT code, 17 runs (261 to 262 atoms): 15 to 25 s each on one H100.", "HSE06 relaxation in our DFT code, 7 runs (261 to 262 atoms): 23 to 56 s each on one H100.", "HISS single point with a search for lower states in our DFT code, 11 runs (261 to 262 atoms): 69 to 81 s each on one H100.", "TASK single point with a search for lower states in our DFT code, 9 runs (261 to 262 atoms): 16 to 22 s each on one H100.", "TASK single point with a search for lower states in our DFT code, 2 runs (261 to 262 atoms): 143 to 200 s each on 32 vCPUs (AMD EPYC)."]}